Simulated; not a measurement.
{"formula": "BaYIn", "space_group": "P4/nmm", "property": "orbital make-up of the electronic states", "method": {"name": "r²SCAN, with Löwdin's projections of the states", "program": "our DFT code", "known_error": "In our tests on 61 crystals, our DFT code and VASP agreed within 0.05 eV on a centre and 1 point on a share nine times in ten, but another choice of orbitals often changes a share by 10 to 60% of itself, and typically moves a centre by 0.1 eV, or by 0.3 for an early metal's d and 0.7 for a metal's p."}, "notes": ["Our DFT code projects the states on free atoms' orbitals, made orthogonal by Löwdin's method, and our own script averages over energy, so counts and shares are approximate.", "A shell's centre is the mean energy of the middle 80% of its filled states, over all its element's atoms, and its marks are the means around their 10% and 90% points. Its count includes its share of the bonds, so a formally empty shell has one too.", "Energies are from the Fermi level, and states are counted down to −17 eV. A shell may have gaps between its marks, so its centre is a mean and needn't be a level. Weight in a distant band can pull a mark far out, and the centre too.", "Densities of states are of both spins, and are converged to about 5%, except beside narrow peaks and in dips. Those at the Fermi level are averaged over about 0.1 eV, so beside a steep edge they take in its tail.", "The rest of the states lies in shells that aren't named, such as most elements' outer s, or in no orbital, as between the atoms. Most metals' empty p shells aren't projected on, so their neighbours' counts and shares take in part of that weight.", "The empty d shell of Ba is projected on for the shares, and not for the counts.", "The d shells of Ba and Y are wide enough to take in part of the neighbours' states, so their weight in the filled states and at the Fermi level can be too high.", "These states are calculated without spin–orbit coupling, which would split Ba 5p and In 5p."], "structure": {"origin_choice": 2, "cell": {"a": 5.347, "c": 8.146}, "sites": [["Ba", "2c", 0.25, 0.25, 0.3617], ["Y", "2a", 0.75, 0.25, 0], ["In", "2c", 0.25, 0.25, 0.7946]], "relaxed_in": "r²SCAN", "starting_structure": "a calculated one from the Alexandria database"}, "values": {"filled_shells": {"Ba 5p": {"electrons_per_atom": 6.0, "centre_eV": -14.4, "lower_mark_eV": -14.5, "upper_mark_eV": -14.1}, "Y 4d": {"electrons_per_atom": 1.9, "centre_eV": -1.42, "lower_mark_eV": -4.7, "upper_mark_eV": -0.5}, "In 5s": {"electrons_per_atom": 1.4, "centre_eV": -5.3, "lower_mark_eV": -5.9, "upper_mark_eV": -4.2}, "In 5p": {"electrons_per_atom": 3.2, "centre_eV": -1.09, "lower_mark_eV": -2.2, "upper_mark_eV": -0.4}}, "states_at_the_fermi_level_per_eV_per_atom": 0.23, "mean_states_per_eV_per_atom_in_ranges_from_the_fermi_level": {"−1.5 to 0 eV": 0.91, "−0.3 to 0 eV": 0.19, "0 to 0.3 eV": 0.68, "0 to 1.5 eV": 1.06}, "shares_at_the_fermi_level_percent": {"Y 4d": 59, "In 5p": 21, "Ba 5d": 12, "the rest": 8}, "states_at_the_fermi_level_per_eV_per_atom_of_its_element": {"Ba 5d": 0.086, "Y 4d": 0.42, "In 5s": 0.002, "In 5p": 0.14}}, "ground_state": {"method": "r²SCAN", "program": "our DFT code", "energy_above_hull_meV_per_atom": 10, "magnetic_order": "none"}, "notes_on_the_results": {"notes": ["Within 1.5 eV of the Fermi level the density of states, per eV and atom and averaged over about 0.1 eV, is highest (1.94) at −0.75 eV. It stays above half of that from −1.03 to −0.43 eV. Within 1.5 eV of the Fermi level it is lowest (0.15) at −0.10 eV."]}, "run_times": {"this_property": ["Our DFT code, r²SCAN single point with density of states, 2 runs (6 atoms, 245 k-points, 1,152-point k-mesh for the density of states): 38 to 39 s each on 4 vCPUs (AMD EPYC).", "Of these, the runs added for the analysis of the shells (methods run: r²SCAN) used 2.5 vCPU-minutes.", "Of these, the runs added for the analysis of the Fermi level (methods run: r²SCAN) used 2.6 vCPU-minutes.", "A calculation may also rest on runs that weren't added for it."]}}